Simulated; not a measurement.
{"property": "formation energy and charge levels of a defect in a 2D semiconductor or insulator", "host": "monolayer MoSSe (Janus 2H)", "formula": "MoSSe", "defect": "the atoms of NH on a site of S", "symbol": "NH_S", "series": ["Groups on a site of S, in monolayer MoSSe, with what is put in changing", "Monolayers with NH on the site of an anion, with the host changing"], "method": "Plane-wave PAW DFT in our DFT code, on a free-standing monolayer that repeats only in its plane, with no symmetry and no vibrations. r²SCAN+rVV10 made 68 rough relaxations in a cell of 48 sites at one k-point, from different sites, remade bonds, random moves and net spins, and from the lowest neutral shapes among 120 relaxations in a learned potential. The search had no starts from the learned potential PET-MAD. In 3,051 other cases its starts gave a neutral form over 0.1 eV (4% of a typical gap) below the other first starts' in 1.0%, and such a form of another defect in 2.4%. That test covered only neutral states. r²SCAN+rVV10 relaxed the lowest few at each charge in the main cell of 108 sites at Γ, and HSE06, which has no dispersion here, relaxed the lowest few of those, and each charge's shape at the next. r²SCAN+rVV10 also tried HSE06's lowest. rev-vdW-DF2 relaxed only r²SCAN+rVV10's lowest, or failing that HSE06's. Each of these three functionals has its own lattice, which is held. Forces were brought under 0.025 eV/Å. The charges from −2 to +2 were tried. The screened hybrid is a single point on HSE06's structure. It is r²SCAN with a share of exact exchange that follows the sheet's calculated screening, from 6% at short range to 100% at long range. Spin–orbit coupling is only in the values that name it, which are single points with any moment along the normal. Each listed charge's lowest state in the main cell was tested by our DFT code's search for lower electronic states. A charged cell is corrected to a lone defect by our own form of the dielectric-slab correction (after Komsa and others, Phys. Rev. X 4, 031044), with r²SCAN+rVV10's static polarisabilities and the far atoms' potentials.", "lab_check_and_known_error": "This kind missed its lab check for levels, sites and ionisation energies, and passed it for the type of doping. The levels were measured by tunnelling in Mo and W dichalcogenides on substrates, while these sheets are free, and are themselves uncertain by 0.1 to 0.35 eV. With spin–orbit shifts added, HSE06's one-electron levels missed 21 measured depths by 0.30 eV on average (14% of the gap, against a mark of 10%), mostly by being shallower, and ordered 87% of clearly different pairs rightly. Its charge transition levels missed 12 by 0.29 eV (15%), the screened hybrid's by 0.27 (14%), and both ordered only 55% rightly. HSE06 had the measured type of doping in 24 of 26 cases, and the site, shape or spin in 10 of 14, some of them measured on thicker crystals, and two hosts' ionisation energies missed by 3% on average. Before doubtful measurements were set aside those were 25 of 29, 10 of 15 and, for three hosts, 6%. No formation energy was checked against a measurement. In r²SCAN+rVV10, and mostly in Mo and W dichalcogenides, a cell about twice as large moved formation energies and levels by 0.02 eV on average (under 1% of the mean energy or gap), though a shallow carrier's can move by 0.2. In that functional VASP repeated 49 formation energies to 0.02 eV on average (0.7% of their mean size), and 99 levels to under 0.01 eV (0.3% of the gap). In 59 cases from across this kind, a search with three times the starts found an HSE06 state that was over 0.1 eV lower (4% of a typical gap) at 10 of 195 charges, by up to 0.85 eV, though at none in a Mo or W dichalcogenide.", "definitions": "A defect counts as named while its guests stay near their sites and no other atom leaves its own by most of a bond. Other defects of the same atoms, such as swaps, weren't searched in full. Charge transition levels are thermodynamic, between the lowest shapes and spins found at each charge, and include the weakly screened energy of charging a sheet in vacuum. Of the band gaps, only the screened hybrid's and G₀W₀'s have that energy too, so a level just beyond another method's edge (a negative depth) can be inside a free sheet's gap. The screened hybrid's depths can be a few tenths of an eV too large, as its gap is mostly wider than G₀W₀'s and lacks spin–orbit coupling. A substrate or a dielectric would narrow the gap, and make donors and acceptors shallower. A carrier spreads over the cell if its mean weight on the outer half of the atoms is over 60% of that on all. A charge that is only such a carrier isn't counted, and a method that doesn't hold a charge has no value for its levels. A defect that is positive at mid-gap acts as a donor, and one that is negative as an acceptor, while a neutral one may still be a deep trap. There two charges are given where a level lies within 0.1 eV, and a neutral defect's spread carrier counts as given up. The screening length is 2π times the in-plane polarisability. One-electron levels are Kohn–Sham eigenvalues above that method's valence band, aligned by the far atoms with no charge correction. They're among the ten bands on either side of the last filled one, less those that spread over the cell. Without spin or spin–orbit coupling each holds two electrons. HSE06's solid reservoirs have r²SCAN+rVV10's cells, which are scaled to its own minimum unless they hold layers, chains or molecules. In a limit that is rich in one of the host's elements, the monolayer sets the other's, and no further compound is considered. A method in which the monolayer is unstable against its elements has no such limits. Heights count from the bent sheet, and nearest atoms are in Å from the defect's middle, with z along the normal. Moments are Hirshfeld's. A small v is a vacancy.", "notes": ["In r²SCAN+rVV10 the level to the charge +2 lies well inside the valence band, and isn't listed.", "At the charge +1, r²SCAN+rVV10 didn't hold a further hole at the defect.", "At the charge -1, r²SCAN+rVV10 didn't hold a further electron at the defect.", "At the charge -2, r²SCAN+rVV10 didn't hold a further electron at the defect."], "host_values": {"vacuum": "Energies count from the mean of the two faces' vacuum levels. In HSE06 that of the S face, at positive z, lies 0.78 eV above the Se face's.", "lattice_constants_Å": {"HSE06": [3.215], "r²SCAN+rVV10": [3.237], "rev-vdW-DF2": [3.236]}, "bonds_in_HSE06_Å": {"Mo–S": [2.4], "Mo–Se": [2.5]}, "band_gap_eV": {"HSE06": 2.1, "screened hybrid": 2.59, "r²SCAN+rVV10": 1.67, "rev-vdW-DF2": 1.61, "r²SCAN+rVV10 with spin–orbit coupling": 1.6, "G₀W₀ from r²SCAN, on HSE06's structure": 2.33}, "valence_band_from_the_vacuum_eV": {"HSE06": -6.07, "screened hybrid": -6.33, "r²SCAN+rVV10": -5.88, "rev-vdW-DF2": -5.86, "r²SCAN+rVV10 with spin–orbit coupling": -5.82}, "static_screening_length_in_r²SCAN+rVV10_Å": 46.3, "formation_energy_eV_per_formula_unit": {"HSE06": -2.58, "r²SCAN+rVV10": -2.38, "rev-vdW-DF2": -2.23}}, "formation_energy_when_neutral_eV": {"from N₂ gas, H₂ gas and α-S": {"HSE06": 0.47, "r²SCAN+rVV10": 0.27, "rev-vdW-DF2": 0.31}}, "charge_with_the_Fermi_level_at_mid_gap": {"HSE06": "0", "screened hybrid": "0", "r²SCAN+rVV10": "0", "rev-vdW-DF2": "0"}, "charges_stable_within_the_gap": {"HSE06": [0], "screened hybrid": [0]}, "charge_transition_levels": [], "agreement_of_the_methods": "HSE06, r²SCAN+rVV10 and rev-vdW-DF2 agree on the sign of the formation energy from the elements, and span 0.20 eV, or 43% of the largest. HSE06, screened hybrid, r²SCAN+rVV10 and rev-vdW-DF2 agree on its charge at mid-gap.", "states": [{"charge": 0, "method": "HSE06", "net_spin_μB": 0, "structure": "One N lies 0.50 Å inwards from a site of S, with 1 H at 1.01 Å and 3 Mo at 2.09 Å. One H lies 0.52 Å outwards from a site of S, with 1 N at 1.01 Å.", "Bader_charges_e": ["N -1.28", "H +0.41"], "one_electron_levels_in_the_gap_eV": {"HSE06": [], "r²SCAN+rVV10 with spin–orbit coupling": []}, "nearest_atoms": ["N 0.00 0.00 1.04", "H 0.00 0.00 2.06", "Mo 0.00 -1.80 -0.01", "Mo 1.56 0.90 -0.01", "Mo -1.56 0.90 -0.01", "Se 0.00 0.00 -1.77", "S -3.15 0.00 1.55", "S -1.57 -2.73 1.55", "S -1.58 2.73 1.55", "S 1.57 -2.73 1.55", "S 1.58 2.73 1.55", "S 3.15 0.00 1.55", "Mo 3.21 -1.85 0.04", "Mo 0.00 3.70 0.04", "Mo -3.20 -1.85 0.04"]}], "lowest_neutral_shapes_of_the_search": [{"method": "r²SCAN+rVV10, roughly, in the small cell", "above_the_lowest_eV": 0.0, "net_spin_μB": 0, "structure": "One N lies 0.49 Å inwards from a site of S, with 1 H at 1.02 Å and 3 Mo at 2.10 Å. One H lies 0.52 Å outwards from a site of S, with 1 N at 1.02 Å."}, {"method": "r²SCAN+rVV10, roughly, in the small cell", "above_the_lowest_eV": 2.11, "net_spin_μB": 0, "structure": "One N lies 0.56 Å inwards from a site of S, with 3 Mo at 1.99 and 2.01 (×2) Å. One H lies 1.27 Å beyond the sheet's outer plane of atoms, in line with a site of S along the normal, with 1 S at 1.36 Å."}, {"method": "r²SCAN+rVV10, roughly, in the small cell", "above_the_lowest_eV": 2.18, "net_spin_μB": 0, "structure": "One N lies 0.56 Å inwards from a site of S, with 3 Mo at 2.02 Å. One H lies 0.11 Å from the sheet's middle plane, in a hollow, with 3 Mo at 1.85 Å."}], "run_times": ["r²SCAN+rVV10 single point in our DFT code (48 atoms): 18 s on 4 vCPUs (AMD EPYC).", "r²SCAN+rVV10 rough relaxations of the search, up to eight in turn, in our DFT code, 16 runs (49 atoms): 37 to 1,407 s each on 4 vCPUs (AMD EPYC 9755).", "relaxations with a learned potential, and not DFT (49 atoms): 7 s on one shared H100.", "r²SCAN+rVV10 single point in our DFT code, 3 runs (108 to 109 atoms): 34 to 128 s each on 16 vCPUs (AMD EPYC, AMD EPYC 9755).", "r²SCAN+rVV10 relaxation in our DFT code, 7 runs (109 atoms): 121 to 480 s each on 16 vCPUs (AMD EPYC 9755, Intel Xeon Platinum 8488C).", "HSE06 single point in our DFT code (108 atoms): 14 s on one H200.", "HSE06 relaxation in our DFT code (109 atoms): 13 s on one H100.", "HSE06 search for a lower electronic state in our DFT code (109 atoms): 57 s on one H100.", "r²SCAN+rVV10 search for a lower electronic state in our DFT code (109 atoms): 777 s on 16 vCPUs (AMD EPYC 9755).", "screened hybrid single point in our DFT code (108 atoms): 28 s on one H200.", "screened hybrid single point with a search for a lower electronic state in our DFT code (109 atoms): 48 s on one H100.", "rev-vdW-DF2 single point in our DFT code (108 atoms): 40 s on 16 vCPUs (AMD EPYC).", "rev-vdW-DF2 relaxation with a search for a lower electronic state in our DFT code (109 atoms): 137 s on 16 vCPUs (AMD EPYC 9755).", "r²SCAN+rVV10 spin–orbit single point in our DFT code (108 atoms): 14 s on one H200.", "r²SCAN+rVV10 spin–orbit single point with a search for a lower electronic state in our DFT code (109 atoms): 26 s on one H100."]}